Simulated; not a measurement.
{"formula": "PBr7", "space_group": "Pnma", "property": "Bader charges", "method": {"name": "r²SCAN+rVV10, with Bader's analysis of the density", "program": "our DFT code", "known_error": "In our tests on over 100 crystals, our DFT code's and VASP's mean charges of an element differed by 0.01 e in the median, and by about 0.3 e at most, in perchlorates, where our DFT code's match a calculation with all the electrons."}, "notes": ["Sites are numbered by element in the order of the structure's list, and are given only where an element's atoms differ by 0.05 e or more.", "A Bader charge is not an oxidation state: in a salt it's usually smaller, and in an alloy it also counts how the atoms share the space.", "Our own script averages the atoms' charges, and gives any maximum of the density on a bond between two like atoms of a non-metal or metalloid to those atoms.", "The remaining notes are on the crystal's structure and ground state.", "The gap of a halide in r²SCAN+rVV10 is typically 25 to 35% too narrow, by our tests."], "structure": {"cell": {"a": 9.432, "b": 7.595, "c": 14.328}, "sites": [["P", "4c", 0.1124, 0.25, 0.153], ["Br", "4c", 0.0708, 0.25, 0.3017], ["Br", "4c", 0.065, 0.25, 0.5232], ["Br", "4c", 0.0848, 0.25, 0.7985], ["Br", "4c", 0.3121, 0.25, 0.8766], ["Br", "4c", 0.4137, 0.25, 0.4223], ["Br", "8d", 0.2369, 0.0226, 0.1133]], "relaxed_in": "r²SCAN+rVV10", "starting_structure": "a measured one from the Crystallography Open Database"}, "values": {"mean_charges_e": {"P": 1.19, "Br": -0.17}, "charges_of_unlike_sites_e": {"Br1": -0.15, "Br2": -0.38, "Br3": -0.2, "Br4": -0.02, "Br5": -0.19, "Br6": -0.12}, "mean_basin_volumes_Å3": {"P": 12.6, "Br": 34.9}}, "ground_state": {"method": "r²SCAN+rVV10", "program": "our DFT code", "energy_above_hull_meV_per_atom": 0, "magnetic_order": "none"}, "notes_on_the_results": {"notes": ["The remaining notes are on the crystal's structure and ground state.", "Its volume ends 6% smaller than in the measured structure from which it began. The calculation leaves out thermal and zero-point expansion."]}, "run_times": {"this_property": ["Our DFT code, r²SCAN+rVV10 single point with Bader charges (32 atoms, 36 k-points): 25 s on 16 vCPUs (AMD EPYC)."]}}